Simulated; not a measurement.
{"formula": "Ca2YHfP4", "space_group": "P2/m", "property": "Bader charges", "method": {"name": "r²SCAN, with Bader's analysis of the density", "program": "our DFT code", "known_error": "In our tests on over 100 crystals, our DFT code's and VASP's mean charges of an element differed by 0.01 e in the median, and by about 0.3 e at most, in perchlorates, where our DFT code's match a calculation with all the electrons."}, "notes": ["A Bader charge is not an oxidation state: in a salt it's usually smaller, and in an alloy it also counts how the atoms share the space.", "Our own script averages the atoms' charges, and gives any maximum of the density on a bond between two like atoms of a non-metal or metalloid to those atoms.", "Electrons between the atoms, as in an electride, count as an atom's unless the density has a maximum there.", "The values leave out spin–orbit coupling."], "values": {"mean_charges_e": {"Ca": 1.43, "Y": 1.83, "Hf": 1.98, "P": -1.67}, "mean_basin_volumes_Å3": {"Ca": 13.5, "Y": 14.6, "Hf": 13.8, "P": 30.9}}, "structure": {"cell": {"a": 6.844, "b": 3.934, "c": 7.019, "beta": 108.75}, "sites": [["Ca", "1a", 0, 0, 0], ["Ca", "1e", 0.5, 0.5, 0], ["Y", "1f", 0, 0.5, 0.5], ["Hf", "1g", 0.5, 0, 0.5], ["P", "2m", 0.2582, 0, 0.7304], ["P", "2n", 0.2715, 0.5, 0.2761]], "relaxed_in": "r²SCAN", "starting_structure": "a calculated one from the Alexandria database"}, "ground_state": {"method": "r²SCAN", "program": "our DFT code", "energy_above_hull_meV_per_atom": 85, "magnetic_order": "none"}, "run_times": {"this_property": ["Our DFT code, r²SCAN single point with Bader charges (8 atoms, 490 k-points): 11 s on 16 vCPUs (Intel Xeon)."]}}